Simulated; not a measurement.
{"formula": "Rb4US5", "space_group": "I4", "property": "orbital make-up of the electronic states", "method": {"name": "r²SCAN+rVV10, with Löwdin's projections of the states", "program": "our DFT code", "known_error": "In our tests on 61 crystals, our DFT code and VASP agreed within 0.05 eV on a centre and 1 point on a share nine times in ten, but another choice of orbitals often changes a share by 10 to 60% of itself, and typically moves a centre by 0.1 eV, or by 0.3 for an early metal's d and 0.7 for a metal's p."}, "notes": ["Our DFT code projects the states on free atoms' orbitals, made orthogonal by Löwdin's method, and our own script averages over energy, so counts and shares are approximate.", "A shell's centre is the mean energy of the middle 80% of its filled states, over all its element's atoms, and its marks are the means around their 10% and 90% points. Its count includes its share of the bonds, so a formally empty shell has one too.", "Energies are from the valence-band top, and states are counted down to −12 eV, or −17 for Rb 4p, U 6d and S 3p. A shell may have gaps between its marks, so its centre is a mean and needn't be a level. Weight in a distant band can pull a mark far out, and the centre too.", "In reality the 5f states of U are much changed by spin–orbit coupling and by correlation, which are left out, so their figures are only a rough guide.", "The shares of the highest filled and the lowest empty state are means over any states that are degenerate with them. Those within 0.3 eV can differ, since a flatter band nearby can outweigh that state.", "The rest of the states lies in shells that aren't named, such as most elements' outer s, or in no orbital, as between the atoms. Most metals' empty p shells aren't projected on, so their neighbours' counts and shares take in part of that weight.", "The d shell of U is wide enough to take in part of the neighbours' states, so its weight in the filled states can be too high.", "These states are calculated without spin–orbit coupling, which would split Rb 4p.", "The remaining notes are on the crystal's structure and ground state.", "The gap in r²SCAN+rVV10 is typically 20 to 30% too narrow, by our tests.", "With spin–orbit coupling a gap in r²SCAN+rVV10 is usually too narrow, so it needn't be nearer the real one than the gap without."], "structure": {"cell": {"a": 9.97, "c": 6.416}, "sites": [["Rb", "8c", 0.0864, 0.3063, 0], ["U", "2a", 0, 0, 0.4707], ["S", "2a", 0, 0, 0.0785], ["S", "8c", 0.0838, 0.2371, 0.502]], "relaxed_in": "r²SCAN+rVV10", "starting_structure": "a calculated one from the Open Quantum Materials Database"}, "values": {"filled_shells": {"Rb 4p": {"electrons_per_atom": 6.0, "centre_eV": -10.09, "lower_mark_eV": -10.6, "upper_mark_eV": -9.8}, "U 6d": {"electrons_per_atom": 2.9, "centre_eV": null, "lower_mark_eV": null, "upper_mark_eV": -1.7}, "U 5f": {"electrons_per_atom": 2.7, "centre_eV": -1.04, "lower_mark_eV": -1.7, "upper_mark_eV": -0.7}, "S 3p": {"electrons_per_atom": 4.7, "centre_eV": -1.34, "lower_mark_eV": -2.3, "upper_mark_eV": -0.4}}, "shares_within_0.3_eV_of_the_valence_band_top_percent": {"S 3p": 97, "the rest": 3}, "shares_within_0.3_eV_of_the_conduction_band_bottom_percent": {"U 5f": 88, "S 3p": 9, "U 6d": 1, "the rest": 2}, "shares_of_the_highest_filled_state_percent": {"S 3p": 98, "the rest": 2}, "shares_of_the_lowest_empty_state_percent": {"U 5f": 99, "the rest": 1}}, "ground_state": {"method": "r²SCAN+rVV10", "program": "our DFT code", "energy_above_hull_meV_per_atom": 61, "magnetic_order": "none"}, "notes_on_the_results": {"notes": ["Part of U 6d lies far down, among the s bands, which pull its lower mark down to −11.5 eV, and can pull its centre too, which comes out at −3.69 eV, so neither is given as a value.", "The highest energy at which Rb 4p holds most of the states is −9.56 eV, and the next band begins 7.05 eV above that."]}, "run_times": {"this_property": ["Our DFT code, r²SCAN+rVV10 single point with density of states (10 atoms, 5×5×5 k-mesh, 11×11×11 k-mesh for the density of states): 82 s on 16 vCPUs (Intel Xeon)."]}}